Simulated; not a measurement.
{"formula": "CrSnMoO6", "space_group": "P4_2nm", "property": "a calculation that gave no result", "of": {"calculation": "a search for hops corrected by DFT", "settings": {"ion": "O", "by": "interstitial", "charge": 0, "directions": 1}}, "method": {"name": "a search for hops corrected by DFT, for the crystal as relaxed in r²SCAN+U (U = 1 eV on Cr and 2.7 eV on Mo)", "program": "UPET 0.3.1, and the DFT code"}, "notes": ["The remaining notes are on the crystal's structure and ground state.", "The gap in r²SCAN+U may be too narrow, but a U on Mo or W can also open a gap in a crystal that is really a metal.", "r²SCAN+U can choose the wrong magnetic order, or give one to a crystal that really has none."], "caution": "Some of these results are doubtful; see the notes after them.", "structure": {"cell": {"a": 4.62, "c": 9.352}, "sites": [["Cr", "2a", 0, 0, 0], ["Sn", "2a", 0, 0, 0.3334], ["Mo", "2a", 0, 0, 0.6665], ["O", "4c", 0.1878, 0.1878, 0.8334], ["O", "4c", 0.1976, 0.1976, 0.5047], ["O", "4c", 0.2024, 0.2024, 0.1626]], "relaxed_in": "r²SCAN+U (U = 1 eV on Cr and 2.7 eV on Mo)", "starting_structure": "a calculated one from the Alexandria database"}, "ground_state": {"method": "r²SCAN+U", "program": "dft", "energy_above_hull_meV_per_atom": 15, "magnetic_order": "ferromagnetic"}, "notes_on_the_results": {"notes": ["Those differ slightly, which adds to the error of any difference between the runs, and can by itself fail a check.", "No barrier is given for interstitial O in a neutral cell, since DFT didn't settle the saddle in 10 steps from the learned potential's structure. The search ran in the learned potential PET-OMat, in a supercell of 72 atoms that repeats every 9.2 Å, with the crystal's lattice held. The supercell is neutral, but its interstitial may pass charge to the crystal's bands, and a real one may be charged. As the potential relaxes it in this supercell, without DFT, the interstitial can rest in several forms. Form A is at (0.16, 0.58, 0.30), with 1 Mo at 2.02 Å, 1 Sn at 2.20 Å and 1 O at 1.49 Å. Form B, which is 0.04 eV higher, is at (0.13, 0.33, 0.22), with 1 Mo at 2.04 Å, 1 Sn at 2.09 Å and 1 O at 1.47 Å. Form C, which is 0.15 eV higher, is at (0.17, 0.55, 0.04), with 1 Mo at 1.94 Å and 1 O at 1.48 Å. Form D, which is 0.15 eV higher, is a pair of O atoms 2.23 Å apart that share one O1 site. In r²SCAN+U, form B is the lowest, and form A is 0.03 eV higher, form C is 0.16 eV higher and form D is 0.70 eV higher. Energies are counted from the interstitial's lowest form, and the potential's values, in the same supercell, are in brackets. Those values, all of the potential's other figures below and the lengths of the hops come from structures that the potential relaxed and DFT didn't. The potential's figures are counted from its own lowest form, which it puts 0.04 eV below the one that is lowest in r²SCAN+U. The interstitial's hops calculated in r²SCAN+U are one from form A to form A, in which 2 atoms move together, by 0.91 and 0.91 Å, with its saddle at 0.37 eV (0.30); one from form D to form D, in which 3 atoms move, but not in step, by 1.66, 1.35 and 0.91 Å, at 1.23 eV (0.35); one from form D to form D, in which 3 atoms move together, by 1.06, 0.91 and 0.91 Å, at 1.31 eV (0.32). DFT's steps broke off before they had settled the saddle at 1.31 eV, so that energy is only the last step's, and is no result. The potential's own energies, on structures that it relaxed and DFT didn't, give 0.35 eV in this supercell. DFT has no energy for the saddle that limits the path, so none of its figures counts as a value. The potential's own figures are also in doubt, since the top of a hop that may decide the barrier changes from 0.35 to 0.19 eV between supercells of 72 and 288 atoms. Within one search, any second potential only recalculates the energies, with no atom moved, and its figures aren't given here.", "The remaining notes are on the crystal's structure and ground state.", "The gap depends on the magnetic order: on the k-points of the final runs in r²SCAN+U, an order with opposed spins at +1.6 meV per Cr or Mo atom has a gap about 0.4 eV wider than the given order's."]}, "run_times": {"this_calculation": ["The learned potential PET-OMat, relaxations and nudged elastic bands for an interstitial's hops, then single points of the smaller cell in MACE-MPA-0 (73 atoms, at least 21 paths, minima and saddles relaxed again with 289 atoms): 3.1 h on 16 vCPUs (AMD EPYC).", "The learned potential PET-OMat, finite-difference Hessian to precondition DFT's steps, 7 runs (73 atoms): 56 to 75 s each on 4 vCPUs, summing to 8.2 min.", "r²SCAN+U single point, 35 runs (73 atoms, 1 k-point, spin-polarised): 42 s to 4.9 min each on 4 vCPUs (Intel Xeon), summing to 43 min.", "r²SCAN+U single point (73 atoms, 1 k-point, spin-polarised): 3.1 min on 4 vCPUs (Intel Xeon).", "Together these used 54 vCPU-hours."]}}